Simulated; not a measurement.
{"material": "NiGa on BP(001)", "family": "semiconductors under one contact", "design": {"semiconductor": "BP", "face": "(001)", "contact": "NiGa"}, "name": "NiGa on BP(001)", "semiconductor": "BP", "semiconductor_face": "(001)", "contact": "NiGa", "contact_structure": "CsCl type", "contact_space_group": "Pm-3m", "spin": "none, so any magnetic order is left out", "terminating_element": null, "segregated_element": null, "method": "Periodic cells of alternating semiconductor and contact, each with two interfaces and its own orientation of the contact, which takes the strain. The learned potential PET-MAD chose each cell's endings and arrangement. Our DFT code then relaxed all but the semiconductor's middle in r²SCAN (PAW, 480 eV). A barrier joins r²SCAN's Fermi level to the bulk's HSE06 band edges through the electrostatic potential in that middle, with spin–orbit coupling in the valence edge. It and the interface energy are means of the cell's two interfaces. The interface energy is against the bulk semiconductor and the strained contact, whose strain energy is the learned potential's, at the chemical potentials given, which are in the middle of any range that is left free, and against the pure element for any added atoms. That with no reservoir has each cell at the potentials that favour it least, of those that the two crystals allow. A relaxation has settled once its forces are under 0.12 eV/Å and the next step promises under 0.03 eV, or once they are under 0.35 eV/Å and two steps have gained under 0.03 eV.", "check_against_measurements": {"summary": "The calculated electron barriers were compared with 84 published values, for cleanly laid metals and a few silicides on 16 semiconductors, and their difference between two semiconductors under one contact was 0.42 eV off (root mean square), or 0.38 eV without two partly finished cases. Diamond, SiC, GaN and ZnO were then set aside, as their barriers had been 0.6 to 1.2 eV off in separate checks of changing the contact, and on the other eleven it was 0.30 eV off, against 0.58 eV for predicting none, with barriers that were 0.16 eV too low on average, and nearly 0.4 eV on ZnS, ZnTe and CdTe. The difference between two contacts on one III–V crystal was worse than predicting none, and so was that between two nitrides or other such compounds on Si or Ge. On Ge, counting a later comparison, six of the seven contacts that were calculated under 0.35 eV measure 0.49 to 0.60. The ordered alloys, InAs, GaSb, AlSb, AlP, BP, BAs, BeTe, CdSe, the polar faces of CdS, compound contacts on any of these but Si and Ge, hole barriers, interface energies and the effect of changing the face are unchecked.", "properties": {"electron barrier": {"bar": "missed, with an error in a change of 0.42 eV, against a bar of 0.40 and 1.50 for predicting no change, once two partly finished cases are counted", "least_change_taken_as_resolved": "0.45 eV"}}, "failed": {"a barrier's change between two contacts on one III–V crystal": "an error in a change of 0.22 eV, against a bar of 0.40 and 0.17 for predicting no change", "a barrier's change between two nitrides or other such compounds on Si or Ge": "an error in a change of 0.36 eV, against a bar of 0.40 and 0.26 for predicting no change"}}, "notes": ["with one cell, the barrier is that of the arrangement found, and another search could give a different one", "every interface is clean and at 0 K; the search lets the outer 3 to 4 Å of each crystal mix, which for a reactive metal can take up most or all of the contact, as that may be only 11 Å thick", "the search is short and can miss the lowest arrangement, and the barriers have no image lowering or band bending", "the k-mesh is shifted to leave out the zone's centre, so states at a band's very edge aren't sampled; a negative barrier means that the Fermi level lies in the band, and its size is rough", "VASP supplied the band edges' small steps from the k-mesh to the true extrema, and the spin–orbit shift"], "caution": "Some of these results are doubtful; see the notes after them.", "electron_barrier_eV": 1.36, "hole_barrier_eV": 0.58, "hse06_band_gap_eV": 1.95, "interface_energy_J_per_m2": 1.15, "interface_energy_with_no_reservoir_J_per_m2": 1.73, "values_are": "means over the cells", "cells_without_a_result": 0, "barrier_standard_error_eV": 0.14, "barrier_standard_error_is": "from the 0.14 eV by which such a contact's cells usually scatter", "chemical_potentials_against_the_elements_eV": {"B": -0.48, "P": -0.48, "Ni": -0.36, "Ga": -0.36}, "cells": [{"contact_face": "(100)", "contact_strains_percent": [-0.4, -0.4], "area_angstrom2": 41.1, "formula": "B36Ga20Ni23P40", "electron_barrier_eV": 1.36, "hole_barrier_eV": 0.58, "interface_energy_J_per_m2": 1.15, "k_mesh": [4, 4, 1], "largest_force_eV_per_angstrom": 0.046, "relaxation_settled": true, "thickest_mixed_layer_angstrom": 0.0, "contact_atoms": 43, "contact_atoms_over_3.6_angstrom_from_the_semiconductors": 25, "structure_from_the_learned_potential": {"lattice_angstrom": [[6.409, 0.0, 0.0], [0.0, 6.409, 0.0], [-0.701, -1.059, 35.128]], "species": ["Ni", "Ni", "Ni", "Ni", "Ni", "Ga", "Ga", "Ga", "Ga", "Ga", "Ni", "Ni", "Ni", "Ni", "P", "P", "P", "P", "B", "B", "B", "B", "P", "P", "P", "P", "B", "B", "B", "B", "P", "P", "P", "P", "B", "B", "B", "B", "P", "P", "P", "P", "B", "B", "B", "B", "P", "P", "P", "P", "B", "B", "B", "B", "P", "P", "P", "P", "B", "B", "B", "B", "P", "P", "P", "P", "B", "B", "B", "B", "P", "P", "P", "P", "B", "B", "B", "B", "P", "P", "P", "P", "B", "B", "B", "B", "P", "P", "P", "P", "Ni", "Ni", "Ni", "Ni", "Ga", "Ga", "Ga", "Ga", "Ga", "Ni", "Ni", "Ni", "Ni", "Ni", "Ga", "Ga", "Ga", "Ga", "Ga", "Ni", "Ni", "Ni", "Ni", "Ni", "Ga", "Ga", "Ga", "Ga", "Ga"], "cartesian_positions_angstrom": [[6.215, 4.093, -14.731], [4.966, 0.262, -14.684], [3.727, 2.822, -14.686], [1.087, 1.487, -14.671], [2.323, 5.34, -14.646], [1.71, 3.387, -13.301], [2.999, 0.846, -13.26], [4.322, 4.753, -13.173], [0.437, 5.955, -13.15], [5.7, 2.308, -13.121], [4.929, 0.38, -12.086], [3.709, 2.829, -11.927], [2.186, 5.091, -11.741], [1.31, 1.492, -11.74], [1.665, 3.286, -10.368], [4.778, 3.655, -10.165], [1.6, 0.021, -10.151], [4.81, 5.963, -10.124], [0.024, 3.258, -9.164], [3.196, 3.258, -9.071], [6.41, 6.334, -9.045], [3.207, 6.378, -9.035], [6.397, 1.615, -8.026], [3.236, 1.622, -7.983], [0.034, 4.776, -7.892], [3.159, 4.804, -7.874], [1.603, 1.608, -6.855], [4.822, 1.621, -6.83], [4.806, 4.796, -6.793], [1.594, 4.799, -6.74], [1.597, 0.018, -5.672], [1.601, 3.185, -5.661], [4.812, 0.011, -5.685], [4.809, 3.199, -5.665], [3.206, 3.196, -4.531], [3.206, 0.009, -4.541], [6.41, 3.198, -4.529], [6.408, 0.009, -4.536], [3.205, 4.807, -3.399], [3.205, 1.602, -3.399], [6.409, 4.807, -3.399], [6.409, 1.602, -3.399], [4.807, 1.602, -2.266], [4.807, 4.807, -2.266], [1.602, 1.602, -2.266], [1.602, 4.807, -2.266], [4.807, 3.205, -1.133], [4.807, 0.0, -1.133], [1.602, 3.205, -1.133], [1.602, 0.0, -1.133], [0.0, 0.0, 0.0], [0.0, 3.205, 0.0], [3.205, 0.0, 0.0], [3.205, 3.205, 0.0], [0.0, 1.602, 1.133], [0.0, 4.807, 1.133], [3.205, 1.602, 1.133], [3.205, 4.807, 1.133], [1.602, 4.807, 2.266], [1.602, 1.602, 2.266], [4.807, 4.807, 2.266], [4.807, 1.602, 2.266], [1.602, 0.0, 3.399], [1.602, 3.205, 3.399], [4.807, 0.0, 3.399], [4.807, 3.205, 3.399], [3.196, 3.202, 4.536], [3.196, -0.0, 4.542], [0.007, 3.203, 4.53], [0.009, -0.0, 4.531], [3.186, 4.799, 5.673], [3.194, 1.606, 5.685], [0.02, 4.804, 5.661], [0.006, 1.603, 5.666], [4.815, 4.796, 6.74], [4.817, 1.598, 6.794], [1.584, 1.614, 6.83], [1.596, 4.804, 6.857], [4.807, 6.359, 7.874], [4.834, 3.235, 7.894], [1.582, 0.027, 7.984], [1.588, 3.187, 8.027], [3.235, 6.408, 9.037], [3.278, 3.204, 9.047], [6.353, 6.396, 9.07], [6.353, 3.224, 9.164], [3.648, 1.602, 10.124], [3.178, 4.802, 10.156], [5.957, 1.567, 10.163], [6.324, 4.864, 10.365], [4.522, 5.399, 11.738], [1.702, 4.51, 11.744], [0.367, 0.508, 11.934], [2.816, 1.728, 12.084], [0.89, 2.496, 13.129], [3.654, 3.645, 13.144], [4.85, 1.118, 13.174], [2.35, 6.208, 13.258], [6.219, 4.913, 13.303], [4.263, 5.528, 14.644], [1.72, 4.296, 14.675], [0.371, 0.518, 14.689], [2.943, 1.766, 14.687], [5.508, 3.009, 14.731], [6.172, 4.963, 16.128], [3.6, 3.67, 16.138], [1.042, 2.398, 16.12], [4.867, 1.074, 16.12], [2.329, 6.224, 16.096], [4.227, 5.589, 17.602], [1.679, 4.322, 17.563], [5.529, 3.027, 17.564], [2.96, 1.726, 17.543], [0.416, 0.462, 17.55], [6.169, 4.954, 19.0], [3.579, 3.676, 19.014], [1.059, 2.37, 18.997], [4.899, 1.102, 18.998], [2.315, 6.23, 19.032]]}, "structure_relaxed_in_r2scan": {"lattice_angstrom": [[6.409, 0.0, 0.0], [0.0, 6.409, 0.0], [-0.71, -1.035, 35.139]], "species": ["Ni", "Ni", "Ni", "Ni", "Ni", "Ga", "Ga", "Ga", "Ga", "Ga", "Ni", "Ni", "Ni", "Ni", "P", "P", "P", "P", "B", "B", "B", "B", "P", "P", "P", "P", "B", "B", "B", "B", "P", "P", "P", "P", "B", "B", "B", "B", "P", "P", "P", "P", "B", "B", "B", "B", "P", "P", "P", "P", "B", "B", "B", "B", "P", "P", "P", "P", "B", "B", "B", "B", "P", "P", "P", "P", "B", "B", "B", "B", "P", "P", "P", "P", "B", "B", "B", "B", "P", "P", "P", "P", "B", "B", "B", "B", "P", "P", "P", "P", "Ni", "Ni", "Ni", "Ni", "Ga", "Ga", "Ga", "Ga", "Ga", "Ni", "Ni", "Ni", "Ni", "Ni", "Ga", "Ga", "Ga", "Ga", "Ga", "Ni", "Ni", "Ni", "Ni", "Ni", "Ga", "Ga", "Ga", "Ga", "Ga"], "cartesian_positions_angstrom": [[6.209, 4.105, -14.705], [4.984, 0.252, -14.698], [3.789, 2.805, -14.664], [1.078, 1.47, -14.655], [2.329, 5.352, -14.64], [1.74, 3.374, -13.353], [3.016, 0.841, -13.291], [4.326, 4.77, -13.197], [0.454, 5.953, -13.169], [5.73, 2.303, -13.143], [4.95, 0.387, -12.104], [3.745, 2.84, -11.959], [2.162, 5.025, -11.716], [1.345, 1.508, -11.736], [1.65, 3.277, -10.345], [4.761, 3.652, -10.178], [1.594, 0.007, -10.171], [4.803, 5.987, -10.138], [0.012, 3.262, -9.172], [3.182, 3.256, -9.074], [6.407, 6.344, -9.061], [3.198, 6.38, -9.051], [6.397, 1.618, -8.025], [3.228, 1.621, -7.979], [0.025, 4.784, -7.903], [3.154, 4.811, -7.881], [1.598, 1.61, -6.856], [4.818, 1.619, -6.834], [4.802, 4.798, -6.798], [1.589, 4.8, -6.749], [1.592, 0.018, -5.674], [1.599, 3.188, -5.664], [4.811, 0.01, -5.686], [4.808, 3.201, -5.67], [3.204, 3.195, -4.533], [3.204, 0.009, -4.544], [6.408, 3.198, -4.531], [6.405, 0.008, -4.536], [3.205, 4.807, -3.399], [3.205, 1.602, -3.399], [6.409, 4.807, -3.399], [6.409, 1.602, -3.399], [4.807, 1.602, -2.266], [4.807, 4.807, -2.266], [1.602, 1.602, -2.266], [1.602, 4.807, -2.266], [4.807, 3.205, -1.133], [4.807, 0.0, -1.133], [1.602, 3.205, -1.133], [1.602, 0.0, -1.133], [0.0, 0.0, 0.0], [0.0, 3.205, 0.0], [3.205, 0.0, 0.0], [3.205, 3.205, 0.0], [0.0, 1.602, 1.133], [0.0, 4.807, 1.133], [3.205, 1.602, 1.133], [3.205, 4.807, 1.133], [1.602, 4.807, 2.266], [1.602, 1.602, 2.266], [4.807, 4.807, 2.266], [4.807, 1.602, 2.266], [1.602, 0.0, 3.399], [1.602, 3.205, 3.399], [4.807, 0.0, 3.399], [4.807, 3.205, 3.399], [3.196, 3.198, 4.536], [3.196, -0.004, 4.544], [0.006, 3.201, 4.531], [0.009, -0.003, 4.533], [3.187, 4.793, 5.674], [3.195, 1.602, 5.685], [0.017, 4.8, 5.664], [0.004, 1.6, 5.669], [4.814, 4.787, 6.749], [4.814, 1.591, 6.798], [1.586, 1.607, 6.832], [1.594, 4.797, 6.856], [4.802, 6.352, 7.882], [4.828, 3.222, 7.902], [1.584, 0.017, 7.978], [1.587, 3.184, 8.022], [3.231, 6.395, 9.052], [3.268, 3.195, 9.061], [6.358, 6.376, 9.071], [6.352, 3.204, 9.167], [3.622, 1.589, 10.138], [3.195, 4.79, 10.173], [5.966, 1.544, 10.18], [6.342, 4.839, 10.334], [4.611, 5.353, 11.694], [1.687, 4.548, 11.742], [0.36, 0.546, 11.976], [2.795, 1.761, 12.095], [0.89, 2.534, 13.161], [3.657, 3.665, 13.162], [4.829, 1.133, 13.185], [2.359, 6.228, 13.283], [6.236, 4.953, 13.366], [4.252, 5.544, 14.622], [1.752, 4.292, 14.658], [0.385, 0.591, 14.673], [2.952, 1.775, 14.696], [5.487, 3.016, 14.712], [6.184, 4.987, 16.118], [3.602, 3.691, 16.158], [1.047, 2.433, 16.134], [4.868, 1.081, 16.128], [2.333, 6.23, 16.109], [4.24, 5.598, 17.613], [1.667, 4.337, 17.581], [5.534, 3.051, 17.566], [2.967, 1.738, 17.557], [0.423, 0.494, 17.531], [6.179, 4.978, 18.996], [3.571, 3.689, 19.014], [1.066, 2.378, 19.018], [4.916, 1.125, 18.989], [2.312, 6.25, 19.033]]}}], "notes_on_the_results": {"notes": ["in cell 1 the two interfaces together are rich in the semiconductor's anions, as the search could choose among a face's endings and add atoms; a real contact with fewer to draw on could have another barrier", "the search could add or remove atoms at the chemical potentials given, as if from a reservoir, and the interface energy includes what that gained; had the two crystals been their only source, with pure elements left over, the same cells would give 1.73 J/m², or less if those elements reacted in turn"]}, "run_times": ["structure search with the learned potential PET-MAD (119 atoms): 941 s on 16 vCPUs (AMD EPYC).", "r²SCAN relaxation in our DFT code (119 atoms): 77 s on 16 vCPUs (Intel Xeon).", "r²SCAN single point in our DFT code (119 atoms): 481 s on 16 vCPUs (Intel Xeon)."]}